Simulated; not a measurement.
{"title": "F₂ breaking the Si–Si dimer bond of (*Si)₂(*SiF)SiF, on Si(100)-(2×1), with one F on each dimer atom (strained by +2%)", "sort": "cleavage of a dimer bond", "process": "chemical etching, by neutral molecules or atoms in a vacuum, with no ions, light or solvent", "equation": "(*Si)₂(*SiF)SiF + F₂(g) → (*Si)₂SiF₂ + *SiF₂", "notation": "A star marks an atom that is bound to the rest of the solid, a dot a dangling bond, and (g) one molecule or atom in the gas.", "surface": "Si(100)-(2×1), with one F on each dimer atom. The slab was stretched by 2% along both directions of its plane, and its held atoms kept their heights.", "molecules": ["F₂, fluorine"], "series": [{"series": "A molecule breaks one of a surface atom's bonds (the proton's relay: none; the surface: Si(100)-(2×1), with one F on each dimer atom; the site: 1; the bond: to *SiF (a dimer bond); the atom's end groups: F; the atom's bonds to the solid: 3; the strain, in %: 2)", "what_changes": "the etchant", "here": "F₂"}, {"series": "A molecule breaks one of a surface atom's bonds (the etchant: F₂; the proton's relay: none; the surface: Si(100)-(2×1), with one F on each dimer atom; the site: 1; the atom's end groups: F; the atom's bonds to the solid: 3; the strain, in %: 2; the kind of bond: one to the solid)", "what_changes": "the bond", "here": "to *SiF (a dimer bond)"}, {"series": "A molecule breaks one of a surface atom's bonds (the etchant: F₂; the proton's relay: none; the surface: Si(100)-(2×1), with one F on each dimer atom; the site: 1; the bond: to *SiF (a dimer bond); the atom's end groups: F; the atom's bonds to the solid: 3)", "what_changes": "the strain, in %", "here": "2"}, {"series": "A molecule breaks one of a surface atom's bonds (the etchant: X₂; the proton's relay: none; the surface: Si(100)-(2×1), with one X on each dimer atom; the site: 1; the bond: to *SiX (a dimer bond); the atom's end groups: X; the atom's bonds to the solid: 3; the strain, in %: 2)", "what_changes": "the halogen X", "here": "F"}], "method": {"slab": "The slab was cut from the bulk crystal, with 7 atomic layers and an H-capped back. The lowest 2 layers and their H are held. For this record DFT relaxed all but the 32 held atoms of the slab's 80 (Si₅₆H₁₆F₈), in a periodic cell of 11.09 by 11.09 Å at 90° (1.23 nm²) that is 22.5 Å high. The cell's sides and the held atoms' places were set beforehand, with our DFT code, another plane-wave PAW code.", "dft": "Plane-wave PAW DFT in VASP 6.6.1, with a cutoff of 500 eV, a 2×2 mesh of k-points shifted from Γ by 0.5 and 0.5 of a step, Gaussian smearing of 0.01 eV and a dipole correction. Each gas is one molecule in a box, at the same cutoff. The PAW datasets are VASP's F_GW_new, H_GW and Si, whose projectors are applied in real space on slabs. Structures were converged on r²SCAN+rVV10's own forces, to 0.03 eV/Å unless a doubt says otherwise, by our optimiser, in which a learned potential only chooses the next point. Each energy is then a single point from a fresh start, with its total moment held at a whole number. Where a closed shell on a slab had orbitals that polarise easily, or a narrow gap, a start with opposed moments was tried too, and a triplet if that won, if the gap was narrow or, in r²SCAN+rVV10, if one atom had filled and empty levels close together. A molecule with a small gap was tried at other total moments. Other methods began from r²SCAN+rVV10's moments, and on a slab kept an open shell's total. The lowest state is given, and that search can miss a lower one. The values in HSE06-D3(BJ), rev-vdW-DF2 and RPBE are such single points on r²SCAN+rVV10's structures, and not those methods' own minima or saddles. RPBE has no dispersion term, so can put a state that dispersion binds, as it does a large adsorbed molecule, far too high. Short launches in RPBE start each run, seed its spins, and print the charges of r²SCAN+rVV10's orbitals, which they then hold still. Their energies and forces, of which VASP can warn, aren't used. HSE06's exact exchange is on VASP's coarser grid (PRECFOCK = Fast), which by an estimate puts about 1% of such cases off by 0.02 to 0.05 eV, or over 10% of a small value.", "search": "Paths were searched with the potential PET-MAD (PET-MAD-S 1.6, learned from r²SCAN without spin), with D3(BJ) added. From 1 choice of reacting atoms it relaxed 80 poses with the bonds half made, tried to climb from 16 of them to saddles, and drove the bonds from 26 other starts, and found 0 paths. A path, or another reaction altogether, may exist. Beside those counts, a second search from 30 new starts, with another learned potential, offered DFT no further path. Paths that begin after some other reaction were refused. Products with no other broken bond were also sought from every side of the bond. A further try sought open lines along which to lead the etchant to the bond, but none looked promising in PET-MAD, so DFT followed none.", "zero_point_terms": "They are harmonic, from the vibrations of 10 atoms at and around the reacting bonds, with all the others held. DFT's are from central differences of 0.03 Å, which soften the turning of an X–H, so that a free H₂'s or HF's reads up to about 200i cm⁻¹. "}, "known_errors": ["Where 17 saddles from the same search were set against experiments, mostly for small molecules on silicon and metals, r²SCAN+rVV10's energy from the gas was off by 0.38 eV on average (70% of their mean size), and too low in 16. Against seven measured activation energies of eliminations from silanes, halodisilanes and germanes in the gas, r²SCAN+rVV10 with zero-point terms was off by 0.18 eV on average (8%), and missed our mark on the changes between like reactions (0.28 eV off, or about 100% of their mean size). On those molecules ωB97M-V (7%) and CCSD(T) (5%) met our marks. The highest step of one atom's removal didn't predict the measured activation energies of eight whole etches of Si and SiO₂, and missed our mark. Three of those, all by halogens or their atoms, had a stage for which no path to a stable product was found, and the other five were off by 0.8 eV on average (about 80%). These checks, and any counts of repeated searches, are from calculations in our DFT code, another code. The quickest 26 of 28 steps that were searched afresh in both codes had the same sort of outcome, though in one a search found only a part of the path. Their r²SCAN+rVV10 barriers and other energies differed by a mean 0.018 eV (under 2%), and by at most 0.05 eV but for two reaction energies (0.13 and 0.28 eV), whose searches probably found different products. The other 2 weren't compared.", "In a random 44 steps with a whole barrier, a harder search from another seed moved that by a mean 0.04 eV (3%), and lowered no highest saddle by over 0.05 eV, but in two it found only a barrier 0.3 or 0.5 eV (5 or 48%) higher. Of eight with a partial or stray path, it lowered one by 1.05 eV (75% of those barriers' mean). Of 11 with no barrier, it gave a saddle in one. ", "Energies are electronic ones, extrapolated to no smearing, with no zero-point, thermal or entropy terms and no spin–orbit coupling. They hold for this slab and coverage, and the slab's size wasn't varied for this case."], "doubts": ["In this step both of the molecule's halves form new bonds. A step in which one atom is taken and the rest escapes as a radical wasn't searched, and may be easier."], "reacting_bonds": {"mechanism_searched": "The reacting Si atom gains F, and the Si atom from which it parts gains F.", "where_the_product's_search_began": "directly", "bonds_to_form": ["Si49–F81", "Si52–F82"], "bonds_to_break": ["F81–F82", "Si49–Si52"]}, "outcome": "No path for this step was found, so the barrier is unknown. The search ended thus: “The search with the potential found no path.” The product is the lowest that a separate search with the potential found, relaxed by DFT.", "values": [{"quantity": "barrier", "definition": "No path was found.", "eV": null}, {"quantity": "reaction energy", "definition": "The energy of the surface after the step less that of the reactants apart. It's negative where the step releases energy.", "eV": {"r²SCAN+rVV10": -8.64, "HSE06-D3(BJ)": -8.34, "rev-vdW-DF2": -8.09, "RPBE": -7.43}, "agreement": "The slab's 3 methods with dispersion agree on the sign, and span 0.55 eV, or 6% of r²SCAN+rVV10's value. RPBE, without dispersion, has the same sign as r²SCAN+rVV10.", "zero_point_term_to_add_eV": {"r²SCAN+rVV10": 0.09}}], "states": {"about": "All of these are r²SCAN+rVV10's, unless a key names another method. An atom's number is its place in the cell, and a bonded neighbour is any atom within about 1.3 times the sum of the covalent radii, which at a saddle can be a mere contact. Energies count from the surface before the step, with any arriving gas far away. A slab's gap and edges are those of the whole thin slab at its k-points, surface states and underside included, so they aren't the material's own. Those points omit Γ, so they can overstate even the slab's gap, and serve only to compare states. Where a molecule has no bound empty level, its LUMO is a state of its box. The dipole is the whole cell's, and is positive where its positive end is on top. Bader's charges are left out where their basins were doubtful, and on a slab with covalent bonds between like atoms, where their signs can mislead. Hirshfeld's are on another scale, and are usually several times smaller. ", "in_order": [{"state": "the surface before the step", "is": "a minimum", "lengths_Å": {"Si49–Si52": 2.43}, "bonded_neighbours_Å": {"Si49": "F73 1.60, Si41 2.37, Si48 2.37, Si52 2.43", "Si52": "F76 1.60, Si44 2.37, Si43 2.37, Si49 2.43"}, "hirshfeld_charges_e": {"Si49": 0.19, "Si52": 0.19}, "gap_eV": {"r²SCAN+rVV10": 1.39, "HSE06-D3(BJ)": 1.85}, "band_edges_from_the_vacuum_eV": {"r²SCAN+rVV10": {"highest_filled": -6.9, "lowest_empty": -5.51}, "HSE06-D3(BJ)": {"highest_filled": -7.24, "lowest_empty": -5.39}}, "dipole_e_Å": -1.02}, {"state": "the arriving gas", "is": "a molecule of F₂", "lengths_Å": {"F81–F82": 1.4}, "bonded_neighbours_Å": {"F81": "F82 1.40", "F82": "F81 1.40"}, "hirshfeld_charges_e": {"F81": 0.0, "F82": 0.0}, "homo_lumo_gap_eV": {"r²SCAN+rVV10": 4.66, "HSE06-D3(BJ)": 7.13}}, {"state": "the surface after the step", "is": "a minimum", "energy_eV": -8.64, "lengths_Å": {"Si49–F81": 1.58, "Si52–F82": 1.58, "F81–F82": 2.62, "Si49–Si52": 4.28}, "bonded_neighbours_Å": {"Si49": "F81 1.58, F73 1.61, Si48 2.36, Si41 2.37", "Si52": "F82 1.58, F76 1.61, Si43 2.36, Si44 2.37", "F81": "Si49 1.58", "F82": "Si52 1.58"}, "hirshfeld_charges_e": {"Si49": 0.34, "Si52": 0.34, "F81": -0.17, "F82": -0.17}, "gap_eV": {"r²SCAN+rVV10": 1.43, "HSE06-D3(BJ)": 1.89}, "band_edges_from_the_vacuum_eV": {"r²SCAN+rVV10": {"highest_filled": -6.87, "lowest_empty": -5.44}, "HSE06-D3(BJ)": {"highest_filled": -7.2, "lowest_empty": -5.31}}, "dipole_e_Å": -1.03}]}, "structures": {"about": "Positions in Å of the reacting groups and the atoms that hold them, with the vacuum along +z. The minima and saddles are r²SCAN+rVV10's. The slab is periodic in its plane, so two bonded atoms may be printed a cell apart.", "the surface before the step": "Si41 4.22 6.87 13.64; Si43 4.09 1.45 13.64; Si44 6.87 4.22 13.64; Si48 1.45 4.09 13.64; Si49 3.30 5.02 14.81; Si52 5.02 3.30 14.81; F73 2.93 5.38 16.33; F76 5.38 2.93 16.33", "the surface after the step": "Si41 4.23 6.91 13.64; Si43 4.09 1.40 13.64; Si44 6.91 4.23 13.64; Si48 1.40 4.09 13.64; Si49 2.64 5.67 14.89; Si52 5.67 2.64 14.88; F73 1.55 6.76 15.34; F76 6.76 1.55 15.34; F81 3.23 5.08 16.23; F82 5.09 3.23 16.23"}, "run_times": ["r²SCAN+rVV10 relaxation in VASP, with the learned potential PET-MAD choosing the steps (80 atoms): 640 s on 16 vCPUs (AMD EPYC).", "r²SCAN+rVV10 single point in VASP, after a rough start in RPBE, 7 runs (80 to 82 atoms): 231 to 347 s each on 32 vCPUs (AMD EPYC, Intel Xeon).", "search for the step's paths with the learned potential PET-MAD and D3(BJ), 2 runs (82 atoms): 406 to 3,366 s each on 16 vCPUs (AMD EPYC, Intel Xeon).", "starts for a second search with the learned potential PET-MAD and D3(BJ), 2 runs (82 atoms): 336 to 393 s each on 8 vCPUs (AMD EPYC).", "searches for saddles and their ends with a learned potential, and not DFT, 2 runs (82 atoms): 106 to 175 s each on one shared H100.", "search for the lowest product with the learned potential PET-MAD and D3(BJ) (82 atoms): 230 s on 16 vCPUs (Intel Xeon).", "r²SCAN+rVV10 relaxation in VASP, with the learned potential PET-MAD choosing the steps, 4 runs (80 to 82 atoms): 342 to 550 s each on 32 vCPUs (AMD EPYC, Intel Xeon).", "r²SCAN+rVV10 relaxation of a molecule in VASP, with the learned potential PET-MAD choosing the steps (2 atoms): 123 s on 8 vCPUs (AMD EPYC).", "r²SCAN+rVV10 single point of a molecule in VASP, after a rough start in RPBE (2 atoms): 95 s on 8 vCPUs (AMD EPYC).", "rev-vdW-DF2 single point of a molecule in VASP, after a rough start in RPBE (2 atoms): 82 s on 8 vCPUs (AMD EPYC).", "RPBE single point of a molecule in VASP, after a rough start in RPBE (2 atoms): 48 s on 8 vCPUs (AMD EPYC).", "HSE06-D3(BJ) single point of a molecule in VASP, after a rough start in RPBE (2 atoms): 30 s on 8 vCPUs (AMD EPYC).", "rev-vdW-DF2 single point in VASP, after a rough start in RPBE, 5 runs (80 to 82 atoms): 162 to 359 s each on 16 vCPUs (AMD EPYC).", "RPBE single point in VASP, after a rough start in RPBE, 5 runs (80 to 82 atoms): 149 to 274 s each on 16 vCPUs (AMD EPYC).", "HSE06-D3(BJ) single point in VASP, after a rough start in RPBE, 5 runs (80 to 82 atoms): 465 to 1,173 s each on 32 vCPUs (AMD EPYC, Intel Xeon).", "r²SCAN+rVV10 force constants by finite differences in VASP, 5 runs (80 to 82 atoms): 2,437 to 7,177 s each on 32 vCPUs (AMD EPYC, Intel Xeon).", "r²SCAN+rVV10 force constants by finite differences in VASP (2 atoms): 323 s on 8 vCPUs (AMD EPYC).", "r²SCAN+rVV10 search for saddles and their ends in VASP, with the learned potential PET-MAD choosing the steps (82 atoms): 16,060 s on 32 vCPUs (AMD EPYC).", "search for open lines to the bond with the learned potential PET-MAD and D3(BJ) (82 atoms): 553 s on 16 vCPUs (AMD EPYC).", "search for an intact product with the learned potential PET-MAD and D3(BJ) (82 atoms): 164 s on 16 vCPUs (Intel Xeon)."]}